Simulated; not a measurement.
{"formula": "FeMoO4F", "space_group": "P4/nmm", "property": "lattice thermal conductivity", "of": {"temperature_K": 300}, "method": {"name": "harmonic phonons by finite displacements in r²SCAN+U", "program": "Our DFT code for the forces and phonopy 4.13 for the interpolation, with our own scripts for the force constants and sums", "known_error": "In our tests of r²SCAN, 11 of 136 crystals with a measured structure had an imaginary mode, and in 7 crystals whose lowest mode was at 20i to 73i cm⁻¹, VASP's lay within 9 cm⁻¹ of it."}, "notes": ["Its magnetic state has less symmetry than its space group, as has any distortion that comes with it, which can split modes, and where it makes two kinds of one named point, the softer is listed.", "The remaining notes are on the crystal's structure and ground state.", "In our tests on oxides, the gap in r²SCAN with a U missed measured ones by 0.5 eV on average, and was about as often too wide as too narrow.", "r²SCAN+U can choose the wrong magnetic order, or give one to a crystal that really has none."], "caution": "Some of these results are doubtful; see the notes after them.", "values": {"conductivity_W_per_m_K": null}, "structure": {"origin_choice": 2, "cell": {"a": 6.872, "c": 4.021}, "sites": [["Fe", "2c", 0.25, 0.25, 0.26], ["Mo", "2a", 0.75, 0.25, 0], ["O", "8i", 0.25, 0.5373, 0.2455], ["F", "2c", 0.25, 0.25, 0.7497]], "relaxed_in": "r²SCAN+U (U = 2.5 eV on Fe and 2.7 eV on Mo)", "starting_structure": "a calculated one from the Open Quantum Materials Database"}, "ground_state": {"method": "r²SCAN+U", "program": "our DFT code", "energy_above_hull_meV_per_atom": 10, "magnetic_order": "antiferromagnetic"}, "notes_on_the_results": {"notes": ["No conductivity was calculated, since the Boltzmann equation needs every phonon to be real.", "There are imaginary modes at 2 of the 6 wavevectors that were calculated. The lowest calculated mode is 66i cm⁻¹ at Γ. It has 100% of its kinetic energy on O, and moves the atoms mostly perpendicular to c. O moves furthest. So the crystal would distort at 0 K, unless zero-point motion prevents it. Heat can make such a structure stable, which harmonic phonons can't show."]}, "run_times": {"this_property": ["Our DFT code, r²SCAN+U single point, 53 runs (spin-polarised): from 16 s (28 atoms, 4×4×4 k-mesh) to 1.9 min (56 atoms, 32 k-points) on 16 vCPUs (AMD EPYC), summing to 55 min.", "Our DFT code, PBEsol+U single point (28 atoms, 3×3×3 k-mesh, spin-polarised): 17 s on 4 vCPUs (AMD EPYC).", "Our DFT code, PBEsol+U single point (28 atoms, 96 k-points, spin-polarised): 13 s on 16 vCPUs (AMD EPYC).", "Our DFT code, PBEsol+U relaxation (28 atoms, 3×3×3 k-mesh, spin-polarised, 5 steps): 14 s on 16 vCPUs (AMD EPYC).", "Our DFT code, PBEsol+U single point with band energies, 2 runs (28 atoms, 96 k-points, spin-polarised): 16 s (bands at 4 k-points) and 26 s (bands at 53 k-points) on 16 vCPUs (AMD EPYC).", "Our DFT code, PBEsol+U DFPT permittivity and Born charges with their ground state (28 atoms, 45 k-points, further k-points of its own for the field's response, spin-polarised): 76 s on 16 vCPUs (AMD EPYC).", "phonopy, phonon spectrum and thermal properties from given force constants (14 atoms): 3 s on 4 vCPUs (AMD EPYC).", "phonopy, phonon density of states from given force constants (14 atoms): 3 s on 4 vCPUs (Intel Xeon).", "Together these used 15 vCPU-hours."]}}